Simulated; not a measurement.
{"formula": "CaCuP2O7", "space_group": "P-1", "property": "magnetic ground state among collinear orders", "method": {"name": "r²SCAN+U (U = 3 eV on Cu)", "program": "dft", "known_error": "It can choose the wrong order, or give one to a crystal that really has none, and on three antiferromagnets of divalent Cu in our tests, r²SCAN with a U made the strongest coupling 1.3 to 1.9 times the measured one. Its competing phases and elements may have used any of our builds. Put on one zero, their energies agreed within 0.13 meV per atom in nine of ten, but about one magnetic run in fifty ended in another state."}, "notes": ["The moments are spins alone, and a site's is that within a sphere whose radius is about 0.4 of its atom's shortest bond.", "A label such as O1 counts that element's sites, in the structure's order.", "In our tests on ten oxides and oxychlorides of divalent Cu, the gap in r²SCAN with a U missed measured ones by 0.4 eV on average, and was from 1.0 too narrow to 0.4 too wide."], "caution": "Some of these results are doubtful; see the notes after them.", "structure": {"cell": {"a": 6.216, "b": 6.388, "c": 7.031, "alpha": 68.06, "beta": 85.99, "gamma": 82.38}, "sites": [["Ca", "2i", 0.1521, 0.2264, 0.357], ["Cu", "2i", 0.3404, 0.3962, 0.7453], ["P", "2i", 0.1575, 0.7357, 0.2372], ["P", "2i", 0.3692, 0.8631, 0.8271], ["O", "2i", 0.0238, 0.4025, 0.769], ["O", "2i", 0.0891, 0.8882, 0.3539], ["O", "2i", 0.216, 0.8946, 0.0114], ["O", "2i", 0.2602, 0.7148, 0.7458], ["O", "2i", 0.3665, 0.1088, 0.6722], ["O", "2i", 0.3537, 0.559, 0.3231], ["O", "2i", 0.4073, 0.2396, 0.0899]], "relaxed_in": "r²SCAN+U (U = 3 eV on Cu)", "starting_structure": "a calculated one from the Alexandria database"}, "values": {"magnetic_order": "antiferromagnetic", "kind_of_order_is_decided_in_this_method": true, "net_moment_μB_per_formula_unit": 0.0, "site_moments_μB": {"Cu": [0.77, -0.77], "O1": [0.03, -0.03], "O4": [0.04, -0.04], "O5": [0.04, -0.04], "O6": [0.03, -0.03]}, "list_of_orders": [{"order": "the ground state's order (spins opposed in none of the Cu–Cu pairs at 3.73 Å, all at 4.87 Å, none at 5.21 Å and all at 5.36 Å)", "energy_meV_per_magnetic_atom": -6.0}, {"order": "spins opposed in none of the Cu–Cu pairs at 3.73 Å, none at 4.87 Å, all at 5.21 Å and all at 5.36 Å", "energy_meV_per_magnetic_atom": -5.9}, {"order": "spins opposed in all of the Cu–Cu pairs at 3.73 Å, all at 4.87 Å, none at 5.21 Å and none at 5.36 Å", "energy_meV_per_magnetic_atom": -5.9}, {"order": "spins opposed in all of the Cu–Cu pairs at 3.73 Å, none at 4.87 Å, all at 5.21 Å and none at 5.36 Å", "energy_meV_per_magnetic_atom": -5.9}, {"order": "parallel spins", "energy_meV_per_magnetic_atom": 0}]}, "ground_state": {"method": "r²SCAN+U", "program": "dft", "energy_above_hull_meV_per_atom": 24}, "notes_on_the_results": {"notes": ["By their coarse meshes of k-points, the list's energies can be several meV off.", "The crystal lies 24 meV per atom above another structure of this formula, a measured one (COD 1001428) in space group P2_1/c.", "Spins are parallel out to 3.73 Å, and opposed in all of the Cu–Cu pairs at 4.87 Å and in none at 5.21 Å. The spins form alternating (111) layers, 4.4 Å apart.", "This is the lowest state found from 17 collinear starts. The list's distances and energies, per Cu, are from rougher runs with fewer k-points, on the structure relaxed from parallel spins. With the full k-points, and relaxed only where that promised a gain, this state lies 6.0 meV per Cu below parallel spins. Relaxing this order promised next to no gain, so its structure is the one to which the parallel start relaxed. The list leaves out further states, from −4.1 up.", "The electrons with a U may settle in several states, and this is the lowest that a search found in this cell."]}}